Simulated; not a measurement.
{"formula": "Li2AgVS4", "space_group": "P-42m", "property": "Bader charges", "method": {"name": "r²SCAN+rVV10, with Bader's analysis of the density", "program": "our DFT code", "known_error": "In our tests on over 100 crystals, our DFT code's and VASP's mean charges of an element differed by 0.01 e in the median, and by about 0.3 e at most, in perchlorates, where our DFT code's match a calculation with all the electrons."}, "notes": ["A Bader charge is not an oxidation state: in a salt it's usually smaller, and in an alloy it also counts how the atoms share the space.", "Our own script averages the atoms' charges, and gives any maximum of the density on a bond between two like atoms of a non-metal or metalloid to those atoms.", "The remaining notes are on the crystal's structure and ground state.", "r²SCAN+rVV10 puts Cu's and Ag's filled d levels too high, so such a compound's gap is typically 0.6 to 1.1 eV too narrow, and can close."], "structure": {"cell": {"a": 5.926, "c": 5.744}, "sites": [["Li", "2e", 0.5, 0, 0], ["Ag", "1b", 0.5, 0.5, 0.5], ["V", "1d", 0.5, 0.5, 0], ["S", "4n", 0.2813, 0.2813, 0.2035]], "relaxed_in": "r²SCAN+rVV10", "starting_structure": "a calculated one, made by putting other elements into a structure from the Materials Project or the Crystallography Open Database and relaxing it with the learned potential PET-OMat"}, "values": {"mean_charges_e": {"Li": 0.88, "Ag": 0.42, "V": 1.57, "S": -0.94}, "mean_basin_volumes_Å3": {"Li": 3.6, "Ag": 22.9, "V": 9.5, "S": 37.0}}, "ground_state": {"method": "r²SCAN+rVV10", "program": "our DFT code", "energy_above_hull_meV_per_atom": 37, "magnetic_order": "none"}, "notes_on_the_results": {"notes": ["The basins leave out 7% of the cell, where the density is under 0.001 electrons per bohr³.", "The remaining notes are on the crystal's structure and ground state.", "The crystal's relaxation began in space group Cmm2 with 8 atoms in the primitive cell, and ended within 0.03 Å of the higher symmetry of space group P-42m."]}, "run_times": {"this_property": ["Our DFT code, r²SCAN+rVV10 single point with Bader charges (8 atoms, 200 k-points): 41 s on 4 vCPUs (Intel Xeon)."]}}